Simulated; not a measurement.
{"formula": "InAlN2", "space_group": "Pna2_1", "property": "point defect", "of": {"defect": "Sn on In's site"}, "method": {"name": "r²SCAN supercell at one k-point, searched from several starting structures in PBEsol, corrected for its size, and set against HSE06's band edges", "program": "VASP 6.6.1, with our DFT code for the band edges and the permittivity, and pydefect 0.10.1 for the correction", "known_error": "Twenty donors' levels were 0.15 eV from measured ones on average, but the seven deeper than 0.1 eV were 0.4 off and the worst 1.4; formation energies were 0.5 eV off for Schottky and Frenkel pairs, nearly all in halides, and a like calculation of neutral oxygen vacancies was 0.8 eV off."}, "notes": ["Charges from +1 to −1 were calculated, in a supercell of 64 atoms whose images lie 10.3 Å apart. There, at one mean-value k-point, away from Γ, VASP relaxed nine defect structures with PBEsol, and then, with r²SCAN, the best at each charge that the defect held. A relaxation stops, often at its first step in the second functional, once it is predicted to gain under 4 meV more in the first or 8 meV in the second, and that gain is counted. One that runs out of steps may have up to 50 meV left. The size correction (after Kumagai and Oba) uses a static permittivity of 9.7 to 11.2 by axis.", "The remaining notes are on the crystal's structure and ground state.", "The gap in r²SCAN is typically 20 to 30% too narrow, by our tests."], "caution": "Some of these results are doubtful; see the notes after them.", "structure": {"cell": {"a": 5.714, "b": 6.646, "c": 5.359}, "sites": [["In", "4a", 0.0908, 0.1235, 0], ["Al", "4a", 0.0761, 0.6256, 0.0028], ["N", "4a", 0.0596, 0.6032, 0.3545], ["N", "4a", 0.1042, 0.147, 0.4061]], "relaxed_in": "r²SCAN", "starting_structure": "a calculated one from the Materials Project"}, "values": {"host_band_gap_eV": 2.78, "stable_charges": [1, 0], "transition_levels": [{"charges": "+1/0", "above_valence_band_eV": 2.75, "below_conduction_band_eV": 0.03, "kind": "shallow donor"}], "formation_energy_with_fermi_level_at_valence_band_top_eV": {"+1": -1.81, "0": 0.93}, "formation_energy_with_fermi_level_in_mid_gap_eV": -0.43, "growth_for_these_energies": {"chemical_potentials_from_elements_at_0_K_eV": {"Sn": 0.0, "In": 0.0}, "in_equilibrium_with": ["the phases into which the crystal would decompose, in its place", "elemental In", "elemental Sn", "solid AlN from the Materials Project"]}}, "ground_state": {"method": "r²SCAN", "program": "our DFT code", "energy_above_hull_meV_per_atom": 14, "magnetic_order": "none"}, "notes_on_the_results": {"notes": ["Aligned by the mean electrostatic potential, HSE06's valence-band top lies 0.59 eV below r²SCAN's, and its conduction-band bottom 0.12 eV above r²SCAN's, whose gap is 2.07 eV with the supercell's settings. Unless it is said below, a deep level stays put while those edges move, so its depth changes by that edge's shift.", "The level (+1/0) is shallow: no deeper state of its electron was found by a search that began in PBEsol, and a hydrogen-like model with a calculated band mass of 0.23 free-electron masses binds it by roughly 0.03 eV.", "At a charge of +1, it has 4 N at 2.08 to 2.11 Å, where In had 4 N at 2.15 to 2.18 Å.", "By these energies the crystal can't form from N₂ at 1000 K and 1 bar (−1.03 eV for N), so, of the growths that its competing phases allow, the one that needs the least of that gas is taken, whether or not it is the best. These energies put the crystal 14 meV per atom above its competing phases of other formulas, which is within the functional's error, so it is taken as level with them, which narrows the chemical potentials' range or fixes them.", "At a charge of −1 the extra electrons spread widely from each of the search's usual starting structures that settled in PBEsol, whose conduction band lies too low. So four distorted starting structures were relaxed again at a k-point where that band lies 0.76 eV higher. The lowest structure that kept those electrons localised was relaxed in r²SCAN at the usual k-point, and kept them there too.", "With the Fermi level at the valence-band top, the formation energy is 5.40 eV at a charge of −1. By these runs that charge is never stable, and in a larger cell the defect may not keep it.", "With the Fermi level less than 1.81 eV above the valence-band top its energy is below zero, so it would form until it had pushed the Fermi level back.", "Only the nearest neighbours are listed, so longer bonds may be left out. HSE06 often makes so wide a gap too narrow, by a few tenths of an eV or, in the widest, by over 2 eV, so levels may lie further from one edge or both than is given, and one just inside the true gap may be missed. The edges' error also passes into the formation energies of charged states, and of those with a shallow or localised carrier."]}, "run_times": {"this_property": ["Our DFT code, r²SCAN single point (16 atoms, 48 k-points): 12 s on 4 vCPUs (Intel Xeon 6975P-C).", "Our DFT code, HSE06 single point with band energies (16 atoms, 54 k-points, bands at 2 k-points): 54 s on 16 vCPUs (AMD EPYC).", "Our DFT code, r²SCAN single point with band energies (16 atoms, 108 k-points, bands at 4 k-points): 10 s on 4 vCPUs (AMD EPYC 9R45).", "Our DFT code, r²SCAN DFPT Γ-point phonons, permittivity and Born charges with their ground state (16 atoms, 72 k-points, further k-points of its own for the field's response): 5 s on one H100 GPU.", "pydefect, finite-size charge corrections, 10 runs: 2 s each on 4 vCPUs (AMD EPYC), summing to 20 s.", "Its runs, timed or not, include those on the perfect crystal, and any on an element, but not those behind its hull of competing phases."]}}